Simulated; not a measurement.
{"formula": "Zr2Rh3In", "space_group": "P-3m1", "property": "optical response and colour of a metal", "method": {"name": "r²SCAN", "program": "dft", "known_error": "In our tests on 21 metals, its reflectance near 633 nm missed the measured one by 4 percentage points in the median, but by 19 to 28 in copper, TiN and AuAl₂, and in an earlier test by 38 in VN."}, "notes": ["The spectrum is that of independent particles, without local fields or spin–orbit coupling. The free electrons' damping isn't calculated, but taken as 0.1 eV. The transitions between bands are smeared by 0.1 eV, and their lifetimes, which would smooth peaks and dips, are left out.", "A reflectance is a flat surface's at normal incidence, and the colour is that of its mirror reflection in daylight. They and ε are means over polarisations. The film is free-standing and has that mean ε, and the sunlight is AM1.5G. The sphere is far smaller than the wavelength, and a value for a range is a mean over photon energy. The dip is the lowest clear local minimum from 390 to 750 nm, and its place is only rough.", "The lowest plasmon is taken as the first energy at which ε₁ rises through zero with an ε₂ under 2, or under 5 if that zero is sharp. The strongest peak of energy loss can lie far higher. Over 8 eV ε₁ often grazes zero, so the plasmon can be many eV wide, and another zero could have counted. Its energy hasn't been tested against measurement."], "structure": {"cell": {"a": 4.603, "c": 11.302}, "sites": [["Zr", "1a", 0, 0, 0], ["Zr", "1b", 0, 0, 0.5], ["Zr", "2d", "1/3", "2/3", 0.1771], ["Rh", "2c", 0, 0, 0.2421], ["Rh", "2d", "1/3", "2/3", 0.4213], ["Rh", "2d", "1/3", "2/3", 0.9258], ["In", "2d", "1/3", "2/3", 0.6669]], "relaxed_in": "r²SCAN", "starting_structure": "a calculated one from the Alexandria database"}, "values": {"unscreened_plasma_energy_of_free_electrons_eV": 3.31, "least_unscreened_plasma_energy_over_polarisations_eV": 3.26, "polarisation_of_plasmon_and_onset": "none, as they are those of the mean ε", "lowest_plasmon_eV": 13.24, "interband_onset_eV": null, "reflectance_percent": {"450 nm": 46, "550 nm": 42, "633 nm": 40, "650 nm": 40}, "permittivity_at_633_nm": {"ε1": 7.7, "ε2": 12}, "dip_in_reflectance": {"wavelength_nm": 670, "reflectance_percent": 40}, "interband_ε2": {"0.5 eV": 69, "0.75 eV": 32, "1 eV": 19, "1.25 eV": 16, "1.5 eV": 15, "2 eV": 12, "3 eV": 19, "5 eV": 12}, "colour_CIELAB": {"L*": 71, "a*": 0, "b*": -5, "C*": 5}, "sunlight_absorbed_by_an_opaque_piece_percent": 49, "daylight_through_a_10_nm_film_percent": 31, "width_of_hyperbolic_range_eV": 0.0, "absorption_of_a_small_sphere_in_water_um2_per_um3": {"400 to 700 nm": 10, "700 to 1350 nm": 8.2}, "mean_interband_ε2_from_800_to_2500_nm": 25}, "ground_state": {"method": "r²SCAN", "program": "dft", "energy_above_hull_meV_per_atom": 44, "magnetic_order": "none"}, "notes_on_the_results": {"notes": ["The free electrons' plasma energy is 3.31 eV (3.3 across c and 3.4 along c). The mean ε₁ first rises through zero at 1.32 eV, but with an ε₂ of 16 that is too damped to count as a plasmon. The lowest zero that is sharp, or has little loss, is the plasmon at 13.24 eV.", "Up to 8 eV, the mean ε₂ of the transitions between bands has a local peak of 19 at 4.0 eV. It is already over 1 at 0.3 eV, the lowest energy that is looked at, so no onset is given. A clear window, in which it stays under 1 just above the plasmon, is looked for only where the plasmon lies under 5 eV.", "At 633 nm, depending on the polarisation, it reflects 39% across c and 41% along c, a contrast of 2 points.", "Between 0.5 and 5 eV, a small sphere of it in water absorbs with its most prominent peak at 1.64 eV, where its cross-section for each volume is 11 μm² per μm³ and ε is 3.2 + 11i for the polarisation that absorbs most. By 5 eV that cross-section has risen further, to 44. The sphere's plasmon needs ε₁ near −3.5 and a small ε₂.", "From 1.18 eV to 1.41 eV, ε₁ is negative for one polarisation and positive for another, and that is the widest of several such stretches. But to count as hyperbolic it has to be larger in size than ε₂ in both, and no such range is 0.05 eV wide. Within that stretch it comes nearest at 1.29 eV, where ε is −1.8 + 15i across c and 2.0 + 19i along c."]}, "run_times": {"this_property": ["r²SCAN single point with independent-particle optics (12 atoms, 400 k-points, 201 bands, k·p interpolation between the k-points): 2.2 min on 4 vCPUs (Intel Xeon)."]}}